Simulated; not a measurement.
{"formula": "VRuRh6", "space_group": "P4/mmm", "property": "magnetic ground state among collinear orders", "method": {"name": "r²SCAN", "program": "dft", "known_error": "On metals of V to Ni other than oxides and halides in our tests, it told rightly whether a magnet has a net moment or is an antiferromagnet in 82 of 96, made strong magnets' net moments 14% too large on average, and gave moments to 13 of 22 that have no magnetic order. Its competing phases and elements may have used any of our builds. Put on one zero, their energies agreed within 0.13 meV per atom in nine of ten, but about one magnetic run in fifty ended in another state."}, "notes": ["The moments are spins alone, and a site's is that within a sphere whose radius is about 0.4 of its atom's shortest bond.", "The polarisation is averaged over about 0.1 eV.", "Moments that are too large can reverse the polarisation's sign, as they do in iron.", "In our tests r²SCAN made most magnetic metals' net moments too large, a few by over half. A weak moment can be several times too large, and even a large one may not be real."], "caution": "Some of these results are doubtful; see the notes after them.", "values": {"magnetic_order": "ferromagnetic", "kind_of_order_is_decided_in_this_method": true, "net_moment_μB_per_formula_unit": 2.24, "magnetisation_T": 0.24, "site_moments_μB": {"V": 0.86, "Ru": 1.17}, "spin_polarisation_at_fermi_level_percent": 21, "list_of_orders": [{"order": "parallel spins", "energy_meV_per_magnetic_atom": 0}, {"order": "spins opposed in none of the Ru–Ru pairs at 3.79 Å and half at 5.36 Å (no moment on V)", "energy_meV_per_magnetic_atom": 12.2}, {"order": "spins opposed in 3/4 of the Ru–V pairs at 3.79 Å, all of the Ru–Ru pairs at 3.79 Å and half at 5.36 Å (0.2 μB on V and 0.9 μB on Ru)", "energy_meV_per_magnetic_atom": 16.1}, {"order": "spins opposed in all of the Ru–V pairs at 3.79 Å, all of the Ru–Ru pairs at 3.79 Å and none at 5.36 Å (0.5 μB on V and 0.6 μB on Ru)", "energy_meV_per_magnetic_atom": 24}]}, "structure": {"cell": {"a": 5.364, "c": 3.794}, "sites": [["V", "1a", 0, 0, 0], ["Ru", "1c", 0.5, 0.5, 0], ["Rh", "2f", 0, 0.5, 0], ["Rh", "4k", 0.2484, 0.2484, 0.5]], "relaxed_in": "r²SCAN", "starting_structure": "a calculated one from the Alexandria database"}, "ground_state": {"method": "r²SCAN", "program": "dft", "energy_above_hull_meV_per_atom": 59}, "notes_on_the_results": {"notes": ["By their coarse meshes of k-points, the list's energies can be several meV off.", "This is the lowest state found from 12 collinear starts. The list's distances and energies, per V or Ru atom, are from rougher runs with fewer k-points, on the structure relaxed from parallel spins. With the two compared states relaxed and with the full k-points, the best other state (spins opposed in all of the Ru–Ru pairs at 3.79 Å and half at 5.36 Å) lies 7.2 meV per V or Ru atom higher. The list leaves out further states, from +17.4 up.", "The ground state leaves out spin–orbit coupling, which is strong on Ru, and can change or remove the moments, and with them the order and any gap."]}}